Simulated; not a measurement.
{"fragment": "SiF", "formula": "SiF", "face": "C54-TiSi₂(111)", "about": "Part of a network of reactions for the thermal atomic layer deposition of TiSi2 on itself. The slab was cut from the crystal at rev-vdW-DF2's lattice (a = 4.805, b = 8.267, c = 8.541 Å), and is 6.9 Å thick, with its lowest 42% of atoms held and Si outermost. In rev-vdW-DF2 it had the lowest surface energy of 26 endings of 9 low-index faces that aren't polar, each in its smallest cell, at chemical potentials midway between those of the film's equilibria with its two neighbouring solids. In rev-vdW-DF2's tests of this slab with Cl, CO and an adatom, a finer k-mesh than the energies' moved an energy of adsorption by up to 0.01 eV (1.1%), a wider cell (where the site was the same) by 0.006 eV (0.5%), and more held layers by 0.04 eV (3.5%), where the percentages are of those energies' mean size. The film is taken to be this form of the crystal, though it may grow in another, or be amorphous.", "method": "Plane-wave PAW DFT. rev-vdW-DF2 made the structures and vibrations, from starts that learned potentials proposed, and r²SCAN+rVV10, optB88-vdW and RPBE are single points on those structures. optB88-vdW is close kin to rev-vdW-DF2, so their agreement shows little, and RPBE has no dispersion, so it binds large fragments too weakly. A star marks what is adsorbed. Each fragment is alone in its cell on a clean face, where a film that grows is crowded and rough. Energies are electronic, with no zero-point energy unless they say so. The slab is Ti24Si48, with its lowest 30 atoms held, in a cell of 1.36 nm² by 22.5 Å, with a dipole correction. Its k-mesh is 2×2 shifted for structures and 3×3 for energies, which are extrapolated from a Gaussian smearing of 0.2 eV. Each energy had a search for lower electronic states. rev-vdW-DF2's also tested for a magnet, and the other methods have spin only where it found one. Free molecules and solids were relaxed in rev-vdW-DF2 too, in cells and meshes of their own, and each method has one cutoff for them and the slab. Atoms count as bonded within 1.22 times the sum of their covalent radii plus 0.1 Å, and hollows of different stacking aren't told apart. Wavenumbers are with the slab held still, so by the reduced mass the stretch of a bond to one of its atoms is too low, by up to about half where that atom is much the lighter.", "search": "The learned potential PET-MAD relaxed 40 starts, which were made by docking it at random sites. It then tried 16 changes to the lowest. Another learned potential relaxed 48 more starts. DFT relaxed 7 of the proposed structures.", "known_errors": ["Against 9 binding energies of H, O and small molecules on Ru, Rh and Ir, derived from measurements, the mean absolute error was 0.33 eV (29% of the mean size) in rev-vdW-DF2, 0.49 (43%) in r²SCAN+rVV10, 0.33 (29%) in optB88-vdW and 0.29 (25%) in RPBE. In rev-vdW-DF2, all of them were too strong. RPBE's error is mostly that of NH₃ and two alkanes, which it binds too weakly or not at all. In rev-vdW-DF2, 7 differences between them of over 0.2 eV (0.61 on average) were 25% off, and 100% had the right sign. So rev-vdW-DF2 missed our pass mark (0.2 eV and 25%, with differences under 50% off and 85% right in sign). Trends between faces are barely tested. No measured case had a halogen, a precursor or a large ligand, or was on Mo or a compound.", "A random 75 early fragments were searched again, about three times as hard and from another seed. In rev-vdW-DF2 that found a state over 0.1 eV lower (3% of a mean formation energy) in 6 of them, by at most 0.8 eV. The larger ones among them had had about 50 to 65 starts on PET-MAD, where later ones have 112."], "first_starts_that_became_something_else_on_PET-MAD": {"F* + Si*": 6}, "formation_energy_eV": {"reaction": "HF(g) + SiH4(g) → SiF* + 2.5 H2(g)", "rev-vdW-DF2": -1.2, "r²SCAN+rVV10": -1.14, "optB88-vdW": -1.09, "RPBE": -0.7, "range": "0.50 eV, 48% of their mean size (0.11 eV without RPBE)", "signs": "agree"}, "in_rev-vdW-DF2": {"bonded": "Si to 3 Si and 2 Ti", "bonds_to_the_slab_Å": {"Si2–Si(s)": [2.36, 2.52, 2.72], "Si2–Ti(s)": [2.56, 2.6]}, "own_bonds_Å": {"F1–Si2": 1.62}, "bader_charge_e": -0.34, "bader_charges_e": {"F1": -0.87, "Si2": 0.52}, "work_function_eV": {"clean": 4.68, "with_it": 4.83}, "d_band_centre_of_the_bonded_atoms_when_clean_eV": 1.08, "largest_move_of_a_slab_atom_Å": 0.69, "wavenumbers_cm-1": "109 129 207 211 289 815", "poses_and_their_eV_above_it_on_the_structures_mesh": [["Si to 3 Si and 2 Ti", 0.0], ["Si to 3 Si and 1 Ti", 0.1]], "structure_Å": "F1 0.00 0.00 2.00; Si2 0.28 -0.44 0.46; Ti(s) -0.56 0.34 -1.82; Ti(s) 2.43 -0.46 -1.01; Si(s) -1.41 -1.89 -0.72; Si(s) 1.27 1.87 -0.59; Si(s) 1.21 -2.58 0.14"}, "run_times": ["a search for a fragment's poses with the learned potential PET-MAD (74 atoms): 121 s on 16 vCPUs (AMD EPYC).", "relaxations with a learned potential, and not DFT (74 atoms): 6 s on one shared H100.", "rev-vdW-DF2 relaxation of a slab, 8 runs (72 to 74 atoms): 25 to 167 s each on 16 vCPUs (AMD EPYC).", "rev-vdW-DF2 single point on a slab, with a search for lower electronic states, 4 runs (72 to 74 atoms): 15 to 234 s each on 16 vCPUs (AMD EPYC).", "r²SCAN+rVV10 single point on a slab, with a search for lower electronic states, 2 runs (72 to 74 atoms): 68 to 128 s each on 16 vCPUs (AMD EPYC).", "optB88-vdW single point on a slab, with a search for lower electronic states, 2 runs (72 to 74 atoms): 23 to 40 s each on 16 vCPUs (AMD EPYC).", "RPBE single point on a slab, with a search for lower electronic states, 2 runs (72 to 74 atoms): 31 to 37 s each on 16 vCPUs (AMD EPYC).", "rev-vdW-DF2 force constants of an adsorbate by finite differences in the DFT code (74 atoms): 98 s on 16 vCPUs (AMD EPYC)."]}